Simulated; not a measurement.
{"formula": "Ru4O3F9", "space_group": "P1", "property": "electric field gradients and quadrupole couplings", "method": {"name": "r²SCAN", "program": "dft", "known_error": "In our tests on 74 crystals, none a known magnet or with a U, 83 quadrupole couplings lay typically 10% from the measured ones, but small ones can be far off, and in four salts with nearly degenerate d orbitals Fe's Mössbauer splittings were mostly 1.6 to 3 times too large."}, "notes": ["The gradients are for atoms at rest. Vzz is the tensor's principal value of largest size. A coupling is the size of eQVzz/h, for the isotope's tabulated quadrupole moment Q (Stone, IAEA, INDC(NDS)-0833, 2021). A site's number counts its element's sites in the structure's order.", "The gradients are those of the magnetic state, whose order, uneven filling of the orbitals or slight distortion can give a site a gradient or an asymmetry that the structure's symmetry forbids. Where it makes a site's atoms differ, the largest is given. An NQR line leaves out the hyperfine field of that order, which would split it.", "The remaining notes are on the crystal's structure and ground state.", "r²SCAN can choose the wrong magnetic order, or give one to a crystal that really has none."], "caution": "Some of these results are doubtful; see the notes after them.", "values": {"sites": {"Ru1": {"Vzz_1e21_V_per_m2": 6.43, "asymmetry": 0.48, "isotope": "101Ru", "quadrupole_coupling_size_MHz": 71.5, "highest_NQR_line_MHz": 20.6}, "Ru2": {"Vzz_1e21_V_per_m2": -3.44, "asymmetry": 0.95, "isotope": "101Ru", "quadrupole_coupling_size_MHz": 38.2, "highest_NQR_line_MHz": 10.2}, "Ru3": {"Vzz_1e21_V_per_m2": 12.5, "asymmetry": 0.21, "isotope": "101Ru", "quadrupole_coupling_size_MHz": 138, "highest_NQR_line_MHz": 41.2}, "Ru4": {"Vzz_1e21_V_per_m2": -7.95, "asymmetry": 0.78, "isotope": "101Ru", "quadrupole_coupling_size_MHz": 88.4, "highest_NQR_line_MHz": 24.2}, "Ru5": {"Vzz_1e21_V_per_m2": -7.19, "asymmetry": 0.87, "isotope": "101Ru", "quadrupole_coupling_size_MHz": 80.0, "highest_NQR_line_MHz": 21.6}, "Ru6": {"Vzz_1e21_V_per_m2": 5.86, "asymmetry": 0.49, "isotope": "101Ru", "quadrupole_coupling_size_MHz": 65.2, "highest_NQR_line_MHz": 18.7}, "Ru7": {"Vzz_1e21_V_per_m2": 5.44, "asymmetry": 0.78, "isotope": "101Ru", "quadrupole_coupling_size_MHz": 60.5, "highest_NQR_line_MHz": 16.6}, "Ru8": {"Vzz_1e21_V_per_m2": 5.63, "asymmetry": 0.56, "isotope": "101Ru", "quadrupole_coupling_size_MHz": 62.7, "highest_NQR_line_MHz": 17.8}, "O1": {"Vzz_1e21_V_per_m2": 6.79, "asymmetry": 0.98, "isotope": "17O", "quadrupole_coupling_size_MHz": 4.2, "highest_NQR_line_MHz": 1.12}, "O2": {"Vzz_1e21_V_per_m2": 5.29, "asymmetry": 0.37, "Vzz_axis": "at 18° to its shortest bond (to Ru)", "isotope": "17O", "quadrupole_coupling_size_MHz": 3.27, "highest_NQR_line_MHz": 0.956}, "O3": {"Vzz_1e21_V_per_m2": 4.37, "asymmetry": 0.89, "Vzz_axis": "towards a neighbouring Ru", "isotope": "17O", "quadrupole_coupling_size_MHz": 2.7, "highest_NQR_line_MHz": 0.729}, "O4": {"Vzz_1e21_V_per_m2": 6.29, "asymmetry": 0.36, "Vzz_axis": "at 18° to its shortest bond (to Ru)", "isotope": "17O", "quadrupole_coupling_size_MHz": 3.89, "highest_NQR_line_MHz": 1.14}, "O5": {"Vzz_1e21_V_per_m2": 5.36, "asymmetry": 0.57, "Vzz_axis": "at 18° to its shortest bond (to Ru)", "isotope": "17O", "quadrupole_coupling_size_MHz": 3.32, "highest_NQR_line_MHz": 0.942}, "O6": {"Vzz_1e21_V_per_m2": 4.39, "asymmetry": 0.81, "Vzz_axis": "towards a neighbouring Ru", "isotope": "17O", "quadrupole_coupling_size_MHz": 2.72, "highest_NQR_line_MHz": 0.741}, "F1": {"Vzz_1e21_V_per_m2": 17.0, "asymmetry": 0.43}, "F2": {"Vzz_1e21_V_per_m2": 15.2, "asymmetry": 0.34}, "F3": {"Vzz_1e21_V_per_m2": 14.6, "asymmetry": 0.25}, "F4": {"Vzz_1e21_V_per_m2": 17.1, "asymmetry": 0.46}, "F5": {"Vzz_1e21_V_per_m2": 13.3, "asymmetry": 0.26}, "F6": {"Vzz_1e21_V_per_m2": 16.8, "asymmetry": 0.53}, "F7": {"Vzz_1e21_V_per_m2": 16.6, "asymmetry": 0.48}, "F8": {"Vzz_1e21_V_per_m2": 17.0, "asymmetry": 0.42}, "F9": {"Vzz_1e21_V_per_m2": 15.7, "asymmetry": 0.42}, "F10": {"Vzz_1e21_V_per_m2": 13.4, "asymmetry": 0.26}, "F11": {"Vzz_1e21_V_per_m2": 17.1, "asymmetry": 0.48}, "F12": {"Vzz_1e21_V_per_m2": 16.1, "asymmetry": 0.63}, "F13": {"Vzz_1e21_V_per_m2": 16.8, "asymmetry": 0.45}, "F14": {"Vzz_1e21_V_per_m2": 15.6, "asymmetry": 0.3}, "F15": {"Vzz_1e21_V_per_m2": 14.5, "asymmetry": 0.28}, "F16": {"Vzz_1e21_V_per_m2": 15.6, "asymmetry": 0.41}, "F17": {"Vzz_1e21_V_per_m2": 17.3, "asymmetry": 0.47}, "F18": {"Vzz_1e21_V_per_m2": 16.8, "asymmetry": 0.48}}}, "structure": {"cell": {"a": 4.93, "b": 5.384, "c": 16.608, "alpha": 85, "beta": 82.44, "gamma": 62.34}, "sites": [["Ru", "1a", 0, 0, 0], ["Ru", "1a", 0.0874, 0.1104, 0.6209], ["Ru", "1a", 0.2337, 0.2479, 0.2539], ["Ru", "1a", 0.3261, 0.3604, 0.8781], ["Ru", "1a", 0.4703, 0.5125, 0.5101], ["Ru", "1a", 0.6412, 0.6067, 0.1315], ["Ru", "1a", 0.7375, 0.7243, 0.7562], ["Ru", "1a", 0.8259, 0.8917, 0.3761], ["O", "1a", 0.1529, 0.8071, 0.5637], ["O", "1a", 0.1897, 0.2117, 0.9687], ["O", "1a", 0.4494, 0.0946, 0.3451], ["O", "1a", 0.6999, 0.3201, 0.5929], ["O", "1a", 0.9478, 0.5966, 0.8431], ["O", "1a", 1.0173, 0.4009, 0.1625], ["F", "1a", 0.0165, 1.0072, 0.2764], ["F", "1a", 0.0682, 0.4244, 0.6867], ["F", "1a", 0.2041, 0.846, 0.1014], ["F", "1a", 0.2488, 0.2731, 0.5261], ["F", "1a", 0.2635, 0.659, 0.4062], ["F", "1a", 0.3261, 0.6656, 0.941], ["F", "1a", 0.3735, 0.0385, 0.8145], ["F", "1a", 0.4492, 0.4898, 0.2308], ["F", "1a", 0.5194, 0.4902, 0.7775], ["F", "1a", 0.5215, 0.8827, 0.6545], ["F", "1a", 0.585, 0.9435, 0.1872], ["F", "1a", 0.6531, 0.3046, 0.0663], ["F", "1a", 0.6933, 0.7443, 0.4811], ["F", "1a", 0.7731, 0.1255, 0.9014], ["F", "1a", 0.7781, 0.7615, 0.0292], ["F", "1a", 0.8035, 0.2059, 0.4366], ["F", "1a", 0.8841, 0.5536, 0.3204], ["F", "1a", 0.9441, 0.9699, 0.725]], "relaxed_in": "r²SCAN", "starting_structure": "a guess, made by putting other elements into another crystal's structure, and relaxing or resizing it with learned potentials"}, "ground_state": {"method": "r²SCAN", "program": "dft", "energy_above_hull_meV_per_atom": 4, "magnetic_order": "antiferromagnetic"}, "notes_on_the_results": {"notes": ["By Löwdin's projections, O1's p orbital along the axis of Vzz holds 1.45 electrons, and the two across it 1.61 each on average; O4's p orbital along the axis of Vzz holds 1.45 electrons, and the two across it 1.60 each on average; O5's p orbital along the axis of Vzz holds 1.46 electrons, and the two across it 1.59 each on average. These counts move charge from anions to cations, so they compare only between sites with like neighbours, and to about 0.03 electron. In our tests an imbalance of under 0.2 electron followed the gradient poorly.", "Where the asymmetry is near 1, Vzz's sign and axis say little.", "The remaining notes are on the crystal's structure and ground state.", "Without a U, the gap in r²SCAN of a compound with moments on an open d shell can be several times too narrow.", "The ground state leaves out spin–orbit coupling, which is strong on Ru, and can change or remove the moments, and with them the order and any gap."]}, "run_times": {"this_property": ["r²SCAN single point with electric field gradients (64 atoms, 56 k-points, spin-polarised): 11 min on 16 vCPUs (AMD EPYC).", "r²SCAN single point (64 atoms, 56 k-points, spin-polarised): 13 min on 16 vCPUs (AMD EPYC).", "Together these used 6.4 vCPU-hours."]}}